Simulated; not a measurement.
{"series": "Exchange of hydroxide, oxide or water for H₄SiO₄, to give Hf(IV) with n × silicate, at a net charge of 0", "what_changes": "the number of ligands, n", "about": "These values are gathered from the members' own records, and the series may have further members that aren't given here. A pair of members is compared in the methods that have both. The methods disagree on it if two put it in opposite orders, each by more than any stated margin, and it's otherwise too close to tell if one is within that margin. Signs are counted likewise. A percentage is null where the mean size is within the margin. Agreement between methods doesn't show that they're right.", "quantities": [{"quantity": "log₁₀ K of exchange, with 12 outer waters", "methods_and_checks": ["Single points in def2-TZVPD and SMD water, with any CCSD(T) in a local approximation (DLPNO) and near its basis limit, on B3LYP-D4's structures and vibrations of the lowest forms that a learned potential proposed, at 25 °C. Any CCSD(T) has ωB97M-V's outer waters. All methods share their arrangements, which scatter by about 6 kJ/mol a solute, so small differences between members may be chance. We found too few measured constants of this sort to check it. As a rough guide, this is the check of our binding constants. Against 553 binding constants that were measured, or follow from measured constants, ωB97M-V's values with 12 outer waters were 2.5 powers of ten off on average (50% of their mean size), with a mean error of +1.8."], "members": [{"member": "n = 1", "note": "[Hf(OH)₄(H₂O)₂] + H₄SiO₄ ⇌ [Hf(H₃SiO₄)(OH)₃(H₂O)₂] + H₂O.", "ωB97M-V": 4.1, "PBE0-D3(BJ)": 4.0, "r²SCAN-D4": 3.4, "CCSD(T)": 4.0}, {"member": "n = 2", "note": "[Hf(H₃SiO₄)(OH)₃(H₂O)₂] + H₄SiO₄ ⇌ [Hf(H₃SiO₄)₂(OH)₂(H₂O)₂] + H₂O.", "ωB97M-V": 4.7, "PBE0-D3(BJ)": 4.9, "r²SCAN-D4": 3.3}], "agreement": {"margin": 0.5, "all methods": {"on_each_member's_sign": {"agree": 2, "disagree": 0}, "on_each_pair's_order": {"agree": 0, "disagree": 0, "too_close_to_tell": 1}}, "PBE0-D3(BJ) against ωB97M-V": {"on_each_member's_sign": {"agree": 2, "disagree": 0}, "on_each_pair's_order": {"agree": 1, "disagree": 0}, "mean_difference": 0.05, "mean_absolute_difference_as_percent_of_the_mean_size": 3.4, "mean_absolute_difference_in_changes_between_members_as_percent_of_their_mean_size": 50.0}, "r²SCAN-D4 against ωB97M-V": {"on_each_member's_sign": {"agree": 2, "disagree": 0}, "on_each_pair's_order": {"agree": 0, "disagree": 0, "too_close_to_tell": 1}, "mean_difference": -1.05, "mean_absolute_difference_as_percent_of_the_mean_size": 23.9, "mean_absolute_difference_in_changes_between_members_as_percent_of_their_mean_size": 116.7}}}, {"quantity": "log₁₀ K of exchange, with no outer waters", "methods_and_checks": ["Single points in def2-TZVPD and SMD water, with any CCSD(T) in a local approximation (DLPNO) and near its basis limit, on B3LYP-D4's structures and vibrations of the lowest forms that a learned potential proposed, at 25 °C. Each species' form was chosen by ωB97M-V, allowing for outer waters, and so needn't be its lowest without them, or in another method. We found too few measured constants of this sort to check it. As a rough guide, this is the check of our binding constants. Against 553 binding constants that were measured, or follow from measured constants, ωB97M-V's values with no outer waters were 9.3 powers of ten off on average (185% of their mean size), with a mean error of +9.3."], "members": [{"member": "n = 1", "note": "[Hf(OH)₄(H₂O)₂] + H₄SiO₄ ⇌ [Hf(H₃SiO₄)(OH)₃(H₂O)₂] + H₂O.", "ωB97M-V": 4.2, "PBE0-D3(BJ)": 4.4, "r²SCAN-D4": 4.1, "LC-ωPBE-D3(BJ)": 4.4, "CCSD(T)": 4.1}, {"member": "n = 2", "note": "[Hf(H₃SiO₄)(OH)₃(H₂O)₂] + H₄SiO₄ ⇌ [Hf(H₃SiO₄)₂(OH)₂(H₂O)₂] + H₂O.", "ωB97M-V": 4.7, "PBE0-D3(BJ)": 4.9, "r²SCAN-D4": 4.6, "LC-ωPBE-D3(BJ)": 5.3}], "agreement": {"margin": 0.5, "all methods": {"on_each_member's_sign": {"agree": 2, "disagree": 0}, "on_each_pair's_order": {"agree": 0, "disagree": 0, "too_close_to_tell": 1}}, "PBE0-D3(BJ) against ωB97M-V": {"on_each_member's_sign": {"agree": 2, "disagree": 0}, "on_each_pair's_order": {"agree": 0, "disagree": 0, "too_close_to_tell": 1}, "mean_difference": 0.2, "mean_absolute_difference_as_percent_of_the_mean_size": 4.5, "mean_absolute_difference_in_changes_between_members_as_percent_of_their_mean_size": null}, "r²SCAN-D4 against ωB97M-V": {"on_each_member's_sign": {"agree": 2, "disagree": 0}, "on_each_pair's_order": {"agree": 0, "disagree": 0, "too_close_to_tell": 1}, "mean_difference": -0.1, "mean_absolute_difference_as_percent_of_the_mean_size": 2.2, "mean_absolute_difference_in_changes_between_members_as_percent_of_their_mean_size": null}, "LC-ωPBE-D3(BJ) against ωB97M-V": {"on_each_member's_sign": {"agree": 2, "disagree": 0}, "on_each_pair's_order": {"agree": 0, "disagree": 0, "too_close_to_tell": 1}, "mean_difference": 0.4, "mean_absolute_difference_as_percent_of_the_mean_size": 9.0, "mean_absolute_difference_in_changes_between_members_as_percent_of_their_mean_size": null}}}, {"quantity": "the product's shortest bond from the centre to that ligand, in Å", "methods_and_checks": ["B3LYP-D4 in C-PCM water, with no outer waters. Each species' form was chosen by ωB97M-V, allowing for outer waters, and so needn't be its lowest without them, or in another method."], "members": [{"member": "n = 1", "note": "In [Hf(H₃SiO₄)(OH)₃(H₂O)₂].", "B3LYP-D4": 2.08}, {"member": "n = 2", "note": "In [Hf(H₃SiO₄)₂(OH)₂(H₂O)₂].", "B3LYP-D4": 2.033}]}]}